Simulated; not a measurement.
{"formula": "La2PbAt2", "space_group": "P-3m1", "property": "refractive index and optical absorption", "method": {"name": "r²SCAN+rVV10 by independent particles, moved to HSE06's gap, without excitons, local fields, phonons or spin–orbit coupling", "program": "dft", "known_error": "In our test on PbTe, whose gap spin–orbit coupling nearly closes, this method falsely made it a solar cell of 28% efficiency."}, "notes": ["Local fields would lower the index and the absorption most for light polarised perpendicular to its layers. In our tests on four layered semiconductors, that index less the one within the layers was 0.2 to 0.6 too high, so a large birefringence may be half the real one, and a small one many times too small or of the wrong sign. If p, d or f levels of Pb and At form a band edge, spin–orbit coupling mixes them, which can brighten a weak or forbidden transition, though not one that parity forbids, and can shrink the spread between polarisations. r²SCAN+rVV10 misplaces the f levels of La, so the transitions from or to them are unreliable.", "The onsets share the error of HSE06's gap. In our tests on ten halides of Tl or Pb, HSE06 without spin–orbit coupling missed the measured gap by 0.3 eV on average, either way.", "In our tests on five halides of Tl or Pb, HSE06's gap with the coupling was 0.4 to 1.0 eV narrower than the measured one.", "The remaining notes are on the crystal's structure and ground state.", "Nearly all the compounds of At from which the hull is built are copies of like elements' compounds, so a missing competing phase is likelier than usual.", "Spin–orbit coupling, left out unless a result names it, is strong in At. In our r²SCAN tests it raised four astatides' formation energies by 0.2 eV per At atom, lowered KAtF₄'s by as much, and narrowed the astatides' gaps by up to 0.9 eV.", "Without spin–orbit coupling, the gap in r²SCAN+rVV10 of a compound of Pb, Bi or Po can be far wider than the real one, as it is in PbTe and Bi₂Te₃.", "With spin–orbit coupling a gap in r²SCAN+rVV10 is usually too narrow, so it needn't be nearer the real one than the gap without."], "caution": "Some of these results are doubtful; see the notes after them.", "structure": {"cell": {"a": 4.664, "c": 11.174}, "sites": [["La", "2d", "1/3", "2/3", 0.1609], ["Pb", "1a", 0, 0, 0], ["At", "2d", "1/3", "2/3", 0.6525]], "relaxed_in": "r²SCAN+rVV10", "starting_structure": "a guess, made by putting other elements into another crystal's structure, with its cell estimated from like compounds, by learned potentials and a fit to DFT's volumes"}, "values": {"refractive_index_at_long_wavelengths": 3.55, "electronic_permittivity": 12.6, "refractive_index_at_589_nm": 2.57, "refractive_index_at_589_nm_by_polarisation": {"across c": 2.17, "along c": 3.22}, "birefringence_at_long_wavelengths": 0.738, "birefringence_at_589_nm": 1.042, "abbe_number": null, "onset_of_direct_absorption_at_1_per_μm_eV": 0.7, "onset_above_band_gap_eV": 0.25, "onset_of_direct_absorption_at_10_per_μm_eV": 0.8, "direct_absorption_at_589_nm_per_μm": 19, "efficiency_of_an_ideal_solar_cell_0.5_μm_thick_by_direct_absorption_percent": 11.1}, "ground_state": {"method": "r²SCAN+rVV10", "program": "dft", "energy_above_hull_meV_per_atom": 0, "magnetic_order": "none"}, "notes_on_the_results": {"notes": ["Spin–orbit coupling takes much of HSE06's gap, so this spectrum, which lacks it, may be far from the real one.", "Every transition is moved up by 0.13 eV, which makes the least direct gap 0.70 eV, as in HSE06. The band gap in HSE06 is 0.45 eV, and without phonons nothing is absorbed between the two.", "The transition across r²SCAN+rVV10's least direct gap, at M, is weak: its Kane energy 2|p|²/m is 0.96 eV, as a mean over polarisations (1.4 across c and 0.00 along c). No transition at that point up to 3.0 eV higher has a mean Kane energy of 1 eV.", "Some polarisation reaches 1 per μm at 0.70 eV, and at 1.09 eV all of them do, a spread of 0.39 eV. By axis, it is first reached at 0.70 eV across c and 1.09 eV along c.", "Up to 8 eV, the mean ε₂, smoothed by 0.1 eV, has peaks of 11 at 0.9 eV, 6.2 at 2.6 eV, 7.9 at 4.2 eV and 9.9 at 5.7 eV.", "Light of 589 nm lies above the direct gap, so the index there is the real part of a complex one, which we haven't tested and which can change fast with the wavelength. The mean index rises by 0.2073 from 656 to 486 nm, for an Abbe number of 7.6, which doesn't count, since the crystal absorbs at or near those wavelengths.", "Sunlight (AM1.5G) offers 66.8 mA/cm² above the band gap of 0.45 eV, of which a film 500 nm thick on a mirror, with no reflection at its front, absorbs 60.5 by direct transitions. With only the radiative loss of a perfect absorber with that gap, a film's efficiency would be 11.1%.", "Spin–orbit coupling, which is left out, leaves little or no band gap, and may move the onsets too. A solar cell's efficiency could be far from this one.", "The remaining notes are on the crystal's structure and ground state.", "Spin–orbit coupling takes the ground state's density of states at the Fermi level from 0.00 to 0.03 per eV per atom."]}, "run_times": {"this_property": ["HSE06 single point (5 atoms, 72 k-points): 22 s on 16 vCPUs (AMD EPYC).", "r²SCAN+rVV10 single point with independent-particle optics, 2 runs (5 atoms, 243 k-points): 21 s (1 k-point for the optics, 34 empty bands) and 12 min (60 empty bands, k·p interpolation between the k-points) on 4 vCPUs (Intel Xeon).", "Together these used 54 vCPU-minutes."]}}